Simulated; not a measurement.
{"formula": "Li14P2O3N6", "space_group": "P-3", "property": "Seebeck coefficient against doping and temperature", "of": {"carriers": "electrons"}, "method": {"name": "Boltzmann equation at a constant relaxation time, on HSE06's bands with spin–orbit coupling, as our own script fitted them to its levels and r²SCAN's", "program": "The DFT code and BoltzTraP2 26.3.1", "known_error": "In our only tests with gaps over 1 eV in r²SCAN, on three oxides and TiCoSb, whose gaps reach 2.2 eV, it fell short of all 14 measured coefficients, typically by a third."}, "notes": ["BoltzTraP2 interpolated the bands from 194 k-points that symmetry leaves distinct, and misses further points near the edges by about 1 meV.", "Each mass is that of one parabolic band with as many electrons and the same conductivity or Seebeck coefficient.", "The values without an axis are for grains of all orientations side by side.", "While one sign of carrier conducts, the coefficient depends on how the relaxation time changes with energy, and not on its length. The second set of values has scattering in proportion to the density of states, which in doped crystals missed measurements by more, nearly always falling short, and sometimes had the wrong sign.", "Doping only moves the Fermi level in the static crystal's bands, which is crude at 10²¹ per cm³. Phonon drag and polarons are left out, and whether the crystal can be so doped or so heated isn't calculated.", "The remaining notes are on the crystal's structure and ground state.", "The gap in r²SCAN is typically 20 to 30% too narrow, by our tests."], "values": {"net_doping_per_cm3": [1e+18, 1e+19, 1e+20, 1e+21], "seebeck_coefficient_microvolt_per_K": {"300 K": [-481, -293, -159, -62], "600 K": [-639, -443, -260, -110], "900 K": [-710, -512, -318, -143]}, "seebeck_coefficient_with_scattering_by_density_of_states_microvolt_per_K": {"300 K": [-383, -192, -48, -23], "600 K": [-506, -310, -138, -46], "900 K": [-590, -392, -206, -70]}, "seebeck_coefficient_by_axis_microvolt_per_K": {"a": {"300 K": [-483, -295, -161, -62], "600 K": [-640, -444, -261, -108], "900 K": [-709, -511, -317, -141]}, "c": {"300 K": [-478, -290, -156, -63], "600 K": [-637, -441, -259, -114], "900 K": [-712, -514, -321, -148]}}, "conductivity_over_relaxation_time_1e18_per_ohm_m_s": {"300 K": [0.042, 0.41, 4.0, 35], "600 K": [0.038, 0.38, 3.7, 32], "900 K": [0.033, 0.33, 3.2, 28]}, "conductivity_over_relaxation_time_by_axis_1e18_per_ohm_m_s": {"a": {"300 K": [0.042, 0.42, 4.0, 36], "600 K": [0.038, 0.38, 3.7, 33], "900 K": [0.034, 0.34, 3.3, 29]}, "c": {"300 K": [0.041, 0.41, 3.8, 32], "600 K": [0.036, 0.36, 3.5, 30], "900 K": [0.032, 0.32, 3.1, 27]}}, "fermi_level_above_the_conduction_band_bottom_eV": {"300 K": [-0.07, 0.0, 0.08, 0.24], "600 K": [-0.22, -0.1, 0.03, 0.22], "900 K": [-0.4, -0.23, -0.04, 0.19]}, "conductivity_mass_in_electron_masses": {"300 K": [0.68, 0.68, 0.71, 0.81], "600 K": [0.75, 0.75, 0.77, 0.88], "900 K": [0.85, 0.85, 0.87, 0.99]}, "seebeck_mass_in_electron_masses": {"300 K": [0.91, 0.96, 1.4, 2.1], "600 K": [1.5, 1.6, 1.7, 2.0], "900 K": [1.8, 1.8, 1.8, 1.9]}, "highest_power_factor_over_relaxation_time_1e10_W_per_m_K2_s": {"300 K": 14, "600 K": 40, "900 K": 59}, "doping_at_that_power_factor_per_cm3": {"300 K": 5e+20, "600 K": 7e+20, "900 K": 8e+20}, "seebeck_coefficient_at_that_power_factor_microvolt_per_K": {"300 K": -90, "600 K": -135, "900 K": -160}, "with_a_coefficient_of_at_least_100_microvolt_per_K": {"highest_power_factor_over_relaxation_time_1e10_W_per_m_K2_s": {"300 K": 14}, "doping_at_that_power_factor_per_cm3": {"300 K": 4e+20}, "seebeck_coefficient_at_that_power_factor_microvolt_per_K": {"300 K": -101}}, "gap_of_these_bands_eV": 5.19}, "structure": {"cell": {"a": 5.633, "c": 7.966}, "sites": [["Li", "2c", 0, 0, 0.2503], ["Li", "6g", 0.0452, 0.3526, 0.0893], ["Li", "6g", 0.0809, 0.7035, 0.4087], ["P", "2d", "1/3", "2/3", 0.7274], ["O", "1a", 0, 0, 0], ["O", "2d", "1/3", "2/3", 0.9472], ["N", "6g", 0.0698, 0.694, 0.6748]], "relaxed_in": "r²SCAN", "starting_structure": "a calculated one from the Materials Project"}, "ground_state": {"method": "r²SCAN", "program": "dft", "energy_above_hull_meV_per_atom": 0, "magnetic_order": "none"}, "notes_on_the_results": {"notes": ["The bands are r²SCAN's, corrected by a fit to HSE06's own levels at 42 k-points. Near the edges the fit misses a point that is left out of it by about 1 meV, on average.", "The bands have a gap of 5.19 eV, against a gap of 4.40 eV in r²SCAN with spin–orbit coupling.", "Within 0.3 eV of their bottom, the conduction bands have minima at Γ (one valley) and at M (3 valleys, 0.09 eV higher). Valleys with a barrier of under 15 meV between them count as one.", "The highest power factor is sought among the dopings of 10¹⁷ to 10²¹ per cm³ that give the coefficient the carriers' own sign, and leave the Fermi level within 0.5 eV of the gap. At 300 K its coefficient is under 100 μV/K in size, so the carriers' own conduction of heat would leave a poor thermoelectric."]}, "run_times": {"this_property": ["r²SCAN+SOC single point with band energies, 7 runs (25 atoms, 48 k-points): from 5 s (bands at 3 k-points) to 24 s (bands at 93 k-points) on 16 vCPUs (AMD EPYC), summing to 90 s.", "Gaussian-process model of a hybrid's correction to the bands, 3 runs: 1 to 2 s each on 4 vCPUs (AMD EPYC), summing to 5 s.", "HSE06+SOC single point with band energies, 2 runs (25 atoms, 18 k-points, light settings): 2.5 min (bands at 20 k-points) and 2.8 min (bands at 16 k-points) on 16 vCPUs (AMD EPYC).", "BoltzTraP2, band interpolation and Boltzmann transport (25 atoms, 11 bands, 194 irreducible k-points): 7 s on 4 vCPUs (AMD EPYC).", "BoltzTraP2, band interpolation and search for valleys (25 atoms, 11 bands, 194 irreducible k-points): 3 s on 4 vCPUs (AMD EPYC).", "Together these used 1.8 vCPU-hours."]}}